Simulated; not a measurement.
{"formula": "In(TeO3)F", "space_group": "P2_1/c", "property": "dielectric response", "method": {"name": "r²SCAN perturbation theory for the field, and r²SCAN+rVV10 finite displacements for the vibrations, at 0 K", "program": "dft", "known_error": "In our tests against measurements, in r²SCAN, electronic permittivities of main-group and closed-shell compounds were typically 4% too high (65 crystals), and static ones under 20 were 4% off (85, mostly measured at room temperature)."}, "notes": ["The indices and the reflectance, at normal incidence, hold well below the gap and above the vibrations, and the polarisability is by Clausius and Mossotti's relation. A single permittivity is a mean over directions, and the single index and the reflectance follow from the mean electronic permittivity. The principal indices are listed lowest first, and the birefringence is their spread.", "Tensors have x along a and y in the plane of a and b, and a Born tensor is that of the atom at its site's listed position, with a row for each direction of the field. An element's sites are numbered in the structure's order.", "The listed frequencies are harmonic, at Γ and transverse, with each degenerate set given once. Stability away from Γ wasn't calculated.", "The values leave out spin–orbit coupling.", "The remaining notes are on the crystal's structure and ground state.", "The gap in r²SCAN+rVV10 is typically 20 to 30% too narrow, by our tests."], "structure": {"cell": {"a": 8.135, "b": 5.359, "c": 7.87, "beta": 88.37}, "sites": [["In", "4e", 0.1379, 0.2276, 0.3238], ["Te", "4e", 0.2974, 0.706, 0.1359], ["O", "4e", 0.0988, 0.5994, 0.668], ["O", "4e", 0.161, 0.0766, 0.5695], ["O", "4e", 0.2707, 0.5656, 0.3576], ["F", "4e", 0.3777, 0.051, 0.2781]], "relaxed_in": "r²SCAN+rVV10", "starting_structure": "a measured one from the Crystallography Open Database"}, "values": {"static_permittivity": 10.9, "electronic_permittivity": 3.76, "ionic_permittivity": 7.09, "refractive_index": 1.94, "principal_refractive_indices": [1.813, 1.972, 2.025], "birefringence": 0.212, "reflectance_below_the_gap": 0.102, "electronic_polarisability_Å3_per_formula_unit": 9.81, "static_permittivity_tensor": [[6.8, 0, 1.41], [0, 13.0, 0], [1.41, 0, 12.8]], "electronic_permittivity_tensor": [[3.33, 0, 0.17], [0, 3.89, 0], [0.17, 0, 4.06]], "born_charges_e": [{"site": "In", "mean": 3.33, "tensor": [[2.87, -0.21, -0.03], [0.02, 3.85, -0.32], [-0.03, -0.32, 3.27]]}, {"site": "Te", "mean": 4.2, "tensor": [[3.32, 0.2, 0.61], [0.23, 4.3, -0.17], [0.44, -0.18, 4.97]]}, {"site": "O1", "mean": -1.9, "tensor": [[-2.19, -0.13, 0.14], [-0.59, -2.09, 0.45], [0.03, 0.3, -1.41]]}, {"site": "O2", "mean": -1.99, "tensor": [[-1.37, 0.5, -0.08], [0.94, -2.35, 0.3], [-0.57, 0.74, -2.25]]}, {"site": "O3", "mean": -2.1, "tensor": [[-1.02, -0.18, -0.32], [-0.46, -1.89, 0.12], [0.2, 0.05, -3.4]]}, {"site": "F", "mean": -1.53, "tensor": [[-1.6, -0.46, -0.33], [-0.17, -1.81, -0.62], [-0.07, -0.54, -1.18]]}], "infrared_active_frequencies_cm-1": [68, 80, 122, 137, 146, 155, 162, 171, 173, 195, 195, 208, 227, 242, 246, 275, 276, 307, 327, 331, 340, 411, 414, 485, 511, 536, 543, 590, 627, 643, 677, 698, 717], "permittivity_that_each_adds": [0.65, 0.51, 0.03, 0.09, 0.0, 0.27, 0.27, 0.23, 0.01, 0.11, 0.15, 0.22, 0.39, 0.34, 0.29, 0.56, 0.28, 0.52, 0.04, 0.44, 0.02, 0.01, 0.26, 0.61, 0.29, 0.01, 0.02, 0.29, 0.02, 0.07, 0.04, 0.06, 0.02], "other_optical_frequencies_cm-1": [49, 56, 62, 70, 111, 128, 133, 137, 141, 144, 160, 186, 189, 206, 227, 248, 251, 276, 279, 286, 304, 329, 354, 358, 403, 409, 503, 511, 523, 558, 585, 615, 640, 673, 716, 719], "highest_polar_longitudinal_frequency_cm-1": 734}, "ground_state": {"method": "r²SCAN+rVV10", "program": "dft", "energy_above_hull_meV_per_atom": 0, "magnetic_order": "none"}, "notes_on_the_results": {"notes": ["Light that passes straight through the layers has indices of 1.972 and 2.016, which differ by 0.044.", "For a field straight across the layers the static permittivity is 6.72. Of the 7.09 that the ions add to the mean permittivity, 0.65 comes from the vibration at 68 cm⁻¹ (kinetic energy 44% Te, 26% In, 19% O and 11% F) and 0.61 from that at 485 cm⁻¹ (86% O). The polar vibrations' mean frequency, weighted by what each adds and taken over inverse squares, is 150 cm⁻¹.", "The lowest optical vibration's kinetic energy is 50% In, 26% Te, 14% O and 10% F, and the highest one's 93% O.", "The structure's symmetry forbids piezoelectricity."]}, "run_times": {"this_property": ["r²SCAN+rVV10 finite-difference Γ-point phonons with their ground state (24 atoms, 24 k-points): 2.4 min on 16 vCPUs (AMD EPYC).", "r²SCAN DFPT permittivity and Born charges with their ground state (24 atoms, 24 k-points, further k-points of its own for the field's response): 19 s on 16 vCPUs (AMD EPYC).", "Together these used 43 vCPU-minutes."]}}